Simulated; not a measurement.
{"formula": "PtS2", "space_group": "P-3m1", "property": "the optical frequencies, with the atoms that move in each", "method": {"name": "lattice dynamics at Γ, starting from the crystal as relaxed in revPBE+D3", "program": "our DFT code", "run_in": "revPBE+D3", "as_run": ["Our DFT code calculated the vibrations at Γ by perturbation theory in revPBE+D3, for the relaxed crystal."], "in_general": "The harmonic frequencies at the zone centre of the primitive cell are calculated in the ground state's own method and magnetic order, for a metal or an insulator. They leave out the longitudinal shift, anharmonicity and the rest of the zone, so they can't show that a crystal is stable. Against 15 or more crystals' measurements, r²SCAN's and HSE06's highest frequency was typically 2 or 3% off, more if soft. Our DFT code gives the force constants, or VASP the forces on displaced atoms, from which our own scripts take them. The scripts impose the crystal's symmetry and the acoustic sum rule, and find the modes."}, "notes": ["Our DFT code calculated the vibrations at Γ by perturbation theory in revPBE+D3, for the relaxed crystal."], "structure": {"cell": {"a": 3.573, "c": 4.447}, "sites": [["Pt", "1a", 0, 0, 0], ["S", "2d", "1/3", "2/3", 0.2705]], "relaxed_in": "revPBE+D3", "starting_structure": "a measured one from the Crystallography Open Database"}, "values": {"lowest_optical_vibration_at_Γ_in_cm⁻¹": 297, "highest_vibration_at_Γ_without_the_longitudinal_shift_in_cm⁻¹": 347}, "notes_on_the_results": {"notes": ["Optical vibrations at Γ in cm⁻¹, each with the element that has the largest share of its kinetic energy: 297 (×2, 100% S), 312 (×2, 75% S), 324 (75% S), 347 (100% S).", "Each element's frequency in cm⁻¹, if one of its atoms moved in every primitive cell, all in step, with the other atoms held, as a root mean square over sites and directions: Pt 157 and S 295. That leaves out the forces between an atom and its own copies, the nearest 3.6 Å away, so an atom that moved alone could be far faster. The root mean square of all the frequencies at Γ, with the three acoustic ones as zero, is 257 cm⁻¹."]}, "run_times": {"this_calculation": ["Our DFT code, revPBE+D3 DFPT Γ-point phonons with their ground state (3 atoms, 3,888 k-points): 24 s on 16 vCPUs (Intel Xeon)."]}}